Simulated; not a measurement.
{"formula": "BaSb2F12", "space_group": "P-1", "property": "band gap", "method": {"name": "HSE06, without phonons or spin–orbit coupling, but for the values that name the coupling", "program": "dft"}, "notes": ["The change that spin–orbit coupling makes to the gap is from HSE06 made self-consistent with it."], "values": {"band_gap_eV": 7.38, "gap_type": "direct", "valence_top_at": "Γ", "conduction_bottom_at": "Γ", "least_direct_gap_eV": 7.38, "band_gap_with_spin_orbit_eV": 7.39, "least_direct_gap_with_spin_orbit_eV": 7.39}, "structure": {"cell": {"a": 4.916, "b": 4.923, "c": 8.864, "alpha": 101.96, "beta": 91.98, "gamma": 96.95}, "sites": [["Ba", "1a", 0, 0, 0], ["Sb", "2i", 0.4023, 0.3105, 0.7181], ["F", "2i", 0.1253, 0.4637, 0.8501], ["F", "2i", 0.1724, 0.9657, 0.7027], ["F", "2i", 0.2405, 0.4017, 0.547], ["F", "2i", 0.3116, 0.8524, 0.3812], ["F", "2i", 0.3781, 0.336, 0.2176], ["F", "2i", 0.4593, 0.7797, 0.092]], "relaxed_in": "r²SCAN+rVV10", "starting_structure": "a calculated one from the Materials Project"}, "ground_state": {"method": "r²SCAN+rVV10", "program": "dft", "energy_above_hull_meV_per_atom": 0, "band_gap_eV": 5.88, "band_gap_with_spin_orbit_eV": 5.88, "magnetic_order": "none"}, "notes_on_the_results": {"notes": ["The remaining notes are on the crystal's structure and ground state.", "The crystal's relaxation began in space group P1 with 15 atoms in the primitive cell, and ended within 0.03 Å of the higher symmetry of space group P-1."], "on_the_method": {"known_error": "In our tests on 19 halides to which it gave over 6 eV, HSE06 was 2 eV narrower than the measured gap on average."}}, "run_times": {"this_property": ["HSE06 single point with band energies (15 atoms, 24 k-points, bands at 6 k-points): 25 s on 16 vCPUs (AMD EPYC).", "HSE06 single point (15 atoms, 24 k-points): 12 s on 16 vCPUs (AMD EPYC).", "HSE06+SOC single point (15 atoms, 24 k-points): 1.9 min on 16 vCPUs (AMD EPYC).", "Together these used 41 vCPU-minutes."]}}